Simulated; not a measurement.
{"molecule": "pyridine", "what": "How pyridine ionises, takes up an electron and breaks into ions, in the gas", "formula": "C5H5N", "smiles": "c1ccncc1", "about": "Each species is calculated as one molecule in vacuum, in its lowest form found. Molecules are chosen to fill series, and some have never been made.", "series": ["The ions of aromatic heterocycles, in the gas", "Ions by the loss of H from aromatic heterocycles, in the gas"], "method": {"program": "PySCF 2.15.1, with density fitting. Our own code converges most of its orbitals, by direct minimisation, moves the atoms, and does some of its sums in a faster order.", "structures": "Relaxed in ωB97X-D3(BJ) and def2-TZVP (def2-SVP on C and H past 12 atoms), with core potentials beyond Kr, and with diffuse s and p functions for an anion. Differences of its forces gave the harmonic vibrations. Hirshfeld's charges and spins rest on spherical, spin-restricted Hartree–Fock atoms in their ground configurations, with fractional fillings.", "search": "A neutral's shapes, conformers and spins were searched with the learned potential OrbMol-v2, and then with DFT. Each ion was relaxed in its likely spins, first in def2-SVP, from the neutral's structure, from forms that the potential proposed and, with up to 8 atoms, from stretched and bent ones. It's the lowest form that any start reached, even if its bonds changed. Other isomers weren't searched for, and may lie lower.", "energies": "Differences of single points on those structures, with all electrons and scalar relativity (X2C), in x2c-TZVPPall with diffuse s, p and d functions (on H, x2c-TZVPall with a diffuse s). Each electronic state is the lowest found in ωB97X-D3(BJ), and the other methods start from it. Open shells are unrestricted, and so is a singlet where that was found to lower it. The main method is ωB97M-V, whose VV10 term is added after convergence, and B2GP-PLYP is a double hybrid. Each species has the spin that is lowest in ωB97M-V, unless all three other functionals put another lower. PBE0, and r²SCAN more so, tend to spread a hole or an extra electron too widely, which makes such ions too stable. An anion counts only if it holds its electron, in ωB97M-V and at its own structure, since the energy of one that doesn't depends on the basis.", "CCSD(T)": "On BHandHLYP's determinant of the same state, in x2c-QZVPPall with diffuse s to f functions (on H, x2c-TZVPPall with diffuse s and p). The empty orbitals are cut to the natural ones with fillings over about 10⁻⁴, and MP2 adds the rest. The valence is correlated, with the outer core of groups 1 to 12 and the filled d shell of groups 13 and 14. It isn't extrapolated to a complete basis.", "shared_terms": "Every method's value includes the same spin–orbit shift, from two-component X2C with Boettger's screening, in a split-valence basis, with 30% exact and 70% non-collinear Slater exchange, whose spin part is scaled where a transition metal's spin would otherwise change. In tests that scaling itself lowered a state by up to 0.14 eV (2% of an ionisation energy), and which states had it isn't recorded. The shift can also miss much of a degenerate level's lowering, which matters most in small radicals of heavy metals. Adiabatic values and thresholds are for 0 K, with the same unscaled zero-point energies. Vertical ones have none. An affinity is positive where the anion lies below the neutral.", "neutrals_whose_search_was_refined_in_PBE0-D3(BJ)_in_dft": ["pyridine"]}, "checks_against_measurements": ["On 58 measured vertical ionisation energies of main-group molecules (all closed-shell, and mostly halides, hydrides and organics), ωB97M-V is off by a mean of 0.14 eV (1.3%), which passes the limit of 3% that was set beforehand, as do its trends. Its mean signed error is -0.7%, and its largest is 0.64 eV. Its differences between related molecules are 8% off, and 123 of the 123 that are clearly not zero have the right sign. The other methods' mean errors are PBE0-D3(BJ) 2.6% on 58, r²SCAN-D4 3.9% on 58, B2GP-PLYP-D3(BJ) 1.5% on 58, CCSD(T) 0.8% on 57.", "On 34 measured adiabatic ionisation energies of main-group molecules (mostly small hydrides, halides and alkyls, and none of Ga, In, Sn or Zn), ωB97M-V is off by a mean of 0.16 eV (1.6%), which passes the limit of 3% that was set beforehand, as do its trends. Its mean signed error is -1.5%, and its largest is 0.49 eV. Its differences between related molecules are 6% off, and 62 of the 63 that are clearly not zero have the right sign. The other methods' mean errors are PBE0-D3(BJ) 2.0% on 52, r²SCAN-D4 2.6% on 52, B2GP-PLYP-D3(BJ) 1.4% on 52, CCSD(T) 0.7% on 52. Cases that ωB97M-V was probably fitted to don't count for it.", "On 16 measured thresholds of dissociative ionisation (of halomethanes, three hydrides and three carbonyls), ωB97M-V is off by a mean of 0.25 eV (2.1%), which passes the limit of 3% that was set beforehand, as do its trends. Its mean signed error is -2.1%, and its largest is 0.86 eV. Its differences between related molecules are 8% off, and 20 of the 21 that are clearly not zero have the right sign. The other methods' mean errors are PBE0-D3(BJ) 0.8% on 16, r²SCAN-D4 2.1% on 16, B2GP-PLYP-D3(BJ) 4.0% on 16, CCSD(T) 1.0% on 14.", "Vertical affinities and the other thresholds have no check of their own."], "check_of_the_search": "120 of these molecules, of up to 25 atoms, were drawn at random and calculated again from other starts, with twice the search. Of 63 main-group ones, 59 kept their ionisation energies and adiabatic affinity within 0.05 eV (about 0.5% of an ionisation energy), and in 1 a value changed by over 0.2 eV or only one search found the ion. Of 57 with a transition metal, 54 kept their ionisation energies and adiabatic affinity within 0.05 eV (about 0.5% of an ionisation energy), and in none a value changed by over 0.2 eV or only one search found the ion.", "check_in_a_second_code": "Psi4 1.11 repeated ωB97M-V's single points for 56 small molecules drawn at random, from its own first guess and with no search for the electronic state. Of 99 adiabatic ionisation energies and affinities, 88 agree within 0.02 eV (about 0.2% of an ionisation energy, or 1% of an affinity), and 9 differ by over 0.1 eV. In 8 of those Psi4's total energies are the higher, as they would be if it stopped in a higher state. The median difference is 0.3 meV. ", "ionisation": {"vertical_ionisation_energy": {"eV": {"ωB97M-V": 9.67, "PBE0-D3(BJ)": 9.49, "r²SCAN-D4": 9.34, "B2GP-PLYP-D3(BJ)": 9.69, "CCSD(T)": 9.71}, "agreement": "They agree on its sign, and span 0.37 eV (4% of ωB97M-V's).", "of_which_eV": {"spin–orbit": 0.0}}, "adiabatic_ionisation_energy": {"eV": {"ωB97M-V": 9.12, "PBE0-D3(BJ)": 8.94, "r²SCAN-D4": 8.82, "B2GP-PLYP-D3(BJ)": 9.13, "CCSD(T)": 9.18}, "agreement": "They agree on its sign, and span 0.36 eV (4% of ωB97M-V's).", "of_which_eV": {"zero-point": -0.05, "spin–orbit": 0.0}}, "the_ion's_relaxation_from_the_neutral's_structure_in_ωB97M-V_eV": -0.49, "the_orbital_that_is_emptied_in_ωB97M-V": {"percent_on": {"N 2p": 66, "C 2p": 14, "N 2s": 10, "H 1s": 7}, "rms_radius_Å": 1.4, "without_that_electron_it_is_a": "doublet"}}, "attachment": {"notes": ["At the neutral's structure, pyridine⁻ isn't bound in these calculations, so no vertical affinity is given.", "No form of pyridine⁻ was found that holds its electron and lies less than 1 eV above pyridine, in ωB97X-D3(BJ) and without zero-point energy."]}, "breaking": {"a_threshold_is": "The least energy that an electron has to bring, for two parts at rest in their lowest forms. An ion can appear later than that, since no barrier or rate of breaking is calculated, and attachment happens only at the molecule's resonances, which aren't calculated either. A negative threshold means that the step gives out energy. To break a bond into neutrals or an ion pair, an electron usually has to excite the molecule first, which can take several eV more than the energy given. Only the breaks that are listed were calculated, and another, such as one within a ligand or the loss of H2 or HX, may need less.", "breaks": [{"parts": [{"species": "C5H4N (SMILES [c]1ccncc1)", "spins": {"C5H4N (SMILES [c]1ccncc1)": "doublet", "C5H4N⁺ (from the SMILES [c]1ccncc1)": "singlet", "C5H4N⁻ (from the SMILES [c]1ccncc1)": "singlet"}, "in_ωB97M-V_eV": {"adiabatic ionisation energy": 8.4, "adiabatic electron affinity": 1.5}}, {"species": "H", "name": "hydrogen atom", "spins": {"H": "doublet", "H⁺": "singlet", "H⁻": "singlet"}, "in_ωB97M-V_eV": {"adiabatic ionisation energy": 13.45, "adiabatic electron affinity": 0.76}}], "thresholds": [{"bond dissociation energy at 0 K": "pyridine → C5H4N (SMILES [c]1ccncc1) + H", "eV": {"ωB97M-V": 4.8, "PBE0-D3(BJ)": 4.62, "r²SCAN-D4": 4.52, "B2GP-PLYP-D3(BJ)": 4.74, "CCSD(T)": 4.77}, "agreement": "They agree on its sign, and span 0.28 eV (6% of ωB97M-V's).", "of_which_eV": {"zero-point": -0.36, "spin–orbit": 0.0}}, {"dissociative ionisation": "e⁻ + pyridine → C5H4N⁺ (from the SMILES [c]1ccncc1) + H + 2 e⁻", "eV": {"ωB97M-V": 13.2, "PBE0-D3(BJ)": 13.11, "r²SCAN-D4": 12.9, "B2GP-PLYP-D3(BJ)": 13.18, "CCSD(T)": 13.23}, "agreement": "They agree on its sign, and span 0.33 eV (3% of ωB97M-V's).", "of_which_eV": {"zero-point": -0.44, "spin–orbit": 0.0}, "dissociation_energy_of_pyridine⁺_into_these_in_ωB97M-V_eV": 4.08}, {"dissociative ionisation": "e⁻ + pyridine → C5H4N (SMILES [c]1ccncc1) + H⁺ + 2 e⁻", "eV": {"ωB97M-V": 18.25, "PBE0-D3(BJ)": 18.26, "r²SCAN-D4": 18.13, "B2GP-PLYP-D3(BJ)": 18.32, "CCSD(T)": 18.37}, "agreement": "They agree on its sign, and span 0.24 eV (1% of ωB97M-V's).", "of_which_eV": {"zero-point": -0.36, "spin–orbit": 0.0}, "dissociation_energy_of_pyridine⁺_into_these_in_ωB97M-V_eV": 9.13}, {"dissociative attachment": "e⁻ + pyridine → C5H4N⁻ (from the SMILES [c]1ccncc1) + H", "eV": {"ωB97M-V": 3.3, "PBE0-D3(BJ)": 3.34, "r²SCAN-D4": 3.31, "B2GP-PLYP-D3(BJ)": 3.31, "CCSD(T)": 3.28}, "agreement": "They agree on its sign, and span 0.06 eV (2% of ωB97M-V's).", "of_which_eV": {"zero-point": -0.4, "spin–orbit": 0.0}}, {"dissociative attachment": "e⁻ + pyridine → C5H4N (SMILES [c]1ccncc1) + H⁻", "eV": {"ωB97M-V": 4.04, "PBE0-D3(BJ)": 4.04, "r²SCAN-D4": 3.84, "B2GP-PLYP-D3(BJ)": 4.23, "CCSD(T)": 4.05}, "agreement": "They agree on its sign, and span 0.39 eV (10% of ωB97M-V's).", "of_which_eV": {"zero-point": -0.36, "spin–orbit": 0.0}}, {"ion pair": "e⁻ + pyridine → C5H4N⁺ (from the SMILES [c]1ccncc1) + H⁻ + e⁻", "eV": {"ωB97M-V": 12.44, "PBE0-D3(BJ)": 12.53, "r²SCAN-D4": 12.22, "B2GP-PLYP-D3(BJ)": 12.67, "CCSD(T)": 12.5}, "agreement": "They agree on its sign, and span 0.45 eV (4% of ωB97M-V's).", "of_which_eV": {"zero-point": -0.44, "spin–orbit": 0.0}}]}], "notes": ["In ωB97M-V the lowest dissociative ionisation here is e⁻ + pyridine → C5H4N⁺ (from the SMILES [c]1ccncc1) + H + 2 e⁻, at 13.20 eV. It's the lowest in the other methods too.", "In ωB97M-V the lowest dissociative attachment here is e⁻ + pyridine → C5H4N⁻ (from the SMILES [c]1ccncc1) + H, at 3.30 eV. It's the lowest in the other methods too."]}, "structures": [{"species": "pyridine", "spin": "singlet", "in_ωB97X-D3(BJ)": {"parts": [{"part": "CH", "count": 1, "distances_Å": {"C–H": 1.085}, "Hirshfeld_charge_e": 0.03}, {"part": "CH", "count": 1, "distances_Å": {"C–C": 1.387, "C–H": 1.084}, "Hirshfeld_charge_e": 0.0}, {"part": "CH", "count": 1, "distances_Å": {"C–C": 1.389, "C–H": 1.087}, "Hirshfeld_charge_e": 0.08}, {"part": "N", "count": 1, "distances_Å": {"C–N": [1.332, 1.332]}, "Hirshfeld_charge_e": -0.19}, {"part": "CH", "count": 1, "distances_Å": {"C–H": 1.087}, "Hirshfeld_charge_e": 0.08}, {"part": "CH", "count": 1, "distances_Å": {"C–C": [1.387, 1.389], "C–H": 1.084}, "Hirshfeld_charge_e": 0.0}], "zero_point_energy_eV": 2.439, "atoms_Å": "C 0.000 0.000 0.000; C -1.189 -0.684 -0.207; C -1.134 -2.054 -0.432; N 0.000 -2.752 -0.461; C 1.134 -2.083 -0.260; C 1.189 -0.714 -0.027; H 0.000 1.070 0.180; H -2.144 -0.171 -0.196; H -2.047 -2.620 -0.596; H 2.048 -2.671 -0.284; H 2.144 -0.225 0.130"}}, {"species": "pyridine⁺", "spin": "doublet", "⟨S²⟩_in_ωB97M-V": 0.76, "starts_relaxed": {"by the learned potential": 22, "by DFT": 2}, "in_ωB97X-D3(BJ)": {"parts": [{"part": "CH", "count": 1, "distances_Å": {"C–H": 1.085}, "Hirshfeld_charge_e": 0.15, "Hirshfeld_spin": -0.02}, {"part": "CH", "count": 1, "distances_Å": {"C–C": 1.391, "C–H": 1.083}, "Hirshfeld_charge_e": 0.13, "Hirshfeld_spin": 0.08}, {"part": "CH", "count": 1, "distances_Å": {"C–C": 1.395, "C–H": 1.086}, "Hirshfeld_charge_e": 0.25, "Hirshfeld_spin": 0.08}, {"part": "N", "count": 1, "distances_Å": {"C–N": [1.307, 1.307]}, "Hirshfeld_charge_e": 0.1, "Hirshfeld_spin": 0.71}, {"part": "CH", "count": 1, "distances_Å": {"C–H": 1.086}, "Hirshfeld_charge_e": 0.25, "Hirshfeld_spin": 0.08}, {"part": "CH", "count": 1, "distances_Å": {"C–C": [1.391, 1.395], "C–H": 1.083}, "Hirshfeld_charge_e": 0.13, "Hirshfeld_spin": 0.08}], "zero_point_energy_eV": 2.384, "atoms_Å": "C 0.000 0.000 0.000; C -1.211 -0.652 -0.207; C -1.203 -2.029 -0.433; N -0.012 -2.566 -0.422; C 1.184 -2.071 -0.243; C 1.205 -0.695 -0.015; H 0.005 1.070 0.176; H -2.162 -0.133 -0.199; H -2.079 -2.646 -0.607; H 2.054 -2.720 -0.276; H 2.160 -0.209 0.142"}}], "run_times": ["ωB97X-D3(BJ) relaxations of a neutral species, with its vibrations, and its single points in four functionals and with spin–orbit coupling, and its ions at that structure, its Hartree–Fock orbitals and its dipole in small fields, in PySCF, 3 runs (1 to 11 atoms): 6 to 1,041 s each on 4 vCPUs (AMD EPYC).", "CCSD(T) in a quadruple-zeta basis, in PySCF, 9 runs (10 to 11 atoms): 104 to 678 s each on 8 vCPUs (AMD EPYC, Intel Xeon).", "search over the ions' shapes, conformers and spins, with the learned potential OrbMol-v2, 2 runs (10 to 11 atoms): 30 to 34 s each on 4 vCPUs (AMD EPYC).", "ωB97X-D3(BJ) relaxations of a cation, with its vibrations, and its single points in four functionals and with spin–orbit coupling, in PySCF, 3 runs (1 to 11 atoms): 4 to 1,861 s each on 4 vCPUs (AMD EPYC, Intel Xeon).", "ωB97X-D3(BJ) relaxations of an anion, in PySCF (11 atoms): 216 s on 4 vCPUs (AMD EPYC).", "search over shapes, conformers and spins, with the learned potential OrbMol-v2 (10 atoms): 14 s on 4 vCPUs (AMD EPYC).", "ωB97X-D3(BJ) relaxations of an anion, with its vibrations, and its single points in four functionals and with spin–orbit coupling, in PySCF, 2 runs (1 to 10 atoms): 4 to 868 s each on 4 vCPUs (AMD EPYC).", "CCSD(T) in a quadruple-zeta basis, in PySCF, 3 runs (1 atoms): 4 s each on 4 vCPUs (AMD EPYC)."]}